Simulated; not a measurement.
{"material": "amorphous SiO₂/largely crystalline HfO₂ with an oxide layer of U, at 3.6×10¹⁴ cations/cm²", "family": "thinner and thicker dipole layers between amorphous silica and largely crystalline hafnia", "design": {"dopant": "U", "codopant": null, "share": 50, "cations": 4}, "added_cations_1e14_per_cm2": {"U": 3.63}, "method": "Learned potentials made this structure. NEP89 quenched the two films, and PET-MAD relaxed them, and then, with every mass set to 25 u, melted the middle of the stack at 5000 K, held it at 3200 K for 4.5 ps, cooled it to 1400 K in 9 ps and then to 100 K, and relaxed it. r²SCAN at 500 eV (PAW, Γ point, dipole correction) then relaxed it for up to 12 steps, towards 0.12 eV/Å. Atoms tagged 0 stayed where the potentials put them, and those tagged 2 moved as one body. The undoped stacks' and crystalline oxides' values were calculated beforehand in the DFT code, with the same PAW files. A threshold shift is the vacuum step of a blank, which is the same stack with a layer of HfO₂, less this stack's. The blank's layer has as many cations as this one. What HSE06 adds to the blank is taken from a blank with eight. No cell was tested for whether bonds still join the silica to the hafnia.", "check_against_measurements": "At this dose the method failed its check. With La, Al and Y, mean shifts from the blank were 0.165 V off, where predicting no shift gives 0.166, though the three came out in the measured order. From the stack with no layer, which wasn't the check's zero, they were 0.05 V off. The measured values were interpolated or scaled from other doses, and the other elements and quantities are unchecked at this one. No measured shift was compared for U.", "limits": "There is no silicon channel, gate metal or fixed charge, and the layer was put at the interface by hand. The potentials have no explicit long-range electrostatics. PET-MAD's energies favour large dipoles more than r²SCAN's do, so it probably exaggerates differences between layers. The slab's free faces can set its gap. The melt's height is fixed by an assumed volume for each oxide, which the added thickness mostly repeats.", "note": "This is one small glass. Its step scatters from glass to glass by 0.6 to 1.2 V, depending on the layer, so only the mean of many is a prediction. A state's shares are as the DFT code divides it among the atoms, and another division would give other shares.", "zero_of_the_shifts": "The blank only adds HfO₂ to HfO₂, which should shift nothing, yet its vacuum step lies 0.21 ± 0.05 V from that of the stack with no layer, for an unknown cause. So the zero of these shifts is unsure by about that much, and those from the blank were mostly more negative than the measured ones.", "threshold_shift_of_all_cells_V": {"mean": -0.295, "standard_error": 0.068, "cells": 122, "mean_from_the_stack_with_no_layer": -0.094}, "r2SCAN": {"vacuum_step_hafnia_less_silica_eV": -0.59, "slab_gap_eV": 1.081, "highest_filled_state_shares": {"O": 0.96, "Si": 0.0, "Hf": 0.04, "U": 0.0}, "lowest_empty_state_shares": {"O": 0.1, "Si": 0.0, "Hf": 0.0, "U": 0.9}, "threshold_shift_V": -0.765, "largest_force_left_eV_per_angstrom": 0.108, "dopants": {"U": {"effective_coordination_number": 4.72, "oxygen_bond_angstrom": 2.025, "share_of_its_oxygens_on_Si": 0.37, "share_of_its_oxygens_on_Hf": 0.47}}, "Si_O_Si_bridges": 43, "oxygens_on_one_Si": 10, "O_O_bonds": 0}, "structure_from_the_learned_potentials": {"cell_angstrom": [10.5, 10.5, 29.0], "elements": "O O O O O O Si Si O Si Si O Si Si O O O Si O O O O O Si O Si O O O O O O Si O O Si Si Si O Si O O O O Si O O O Si O O Si Si Si O Si O O O Si O Si O O O Si O O O Si O O O Hf O Hf O O Hf O O O O O Hf Hf O O O O O O Hf O Hf O O O O Hf O O O O O O Hf Hf Hf Hf O O Hf O O O Hf Hf O O O Hf O O O Hf Hf Hf O Hf O O O Hf Hf O O Hf O O O O O Hf O O O U U O O O O O U O O O O U", "tags": "0100101101011100000011111000011001011101100101010000111000100011111111112112211222121222121121121111222111121211222221222121222221211211121121111111111111111111", "positions_angstrom": [[6.141, 8.973, 7.527], [5.213, 2.509, 15.941], [9.391, 1.949, 9.286], [10.166, 5.298, 6.48], [0.766, 7.666, 10.099], [6.963, 2.756, 8.639], [8.343, 3.176, 9.37], [9.089, 6.166, 13.551], [1.742, 6.793, 5.708], [5.064, 8.94, 10.488], [8.683, 5.002, 7.087], [8.588, 0.288, 11.357], [5.416, 2.531, 12.336], [6.816, 2.508, 15.809], [5.403, 3.307, 6.681], [3.148, 7.397, 7.885], [1.824, 9.548, 8.21], [3.17, 6.574, 6.481], [3.683, 3.306, 8.659], [4.172, 9.455, 9.276], [3.999, 8.497, 11.622], [4.292, 5.191, 15.42], [7.26, 9.555, 13.425], [3.649, 2.761, 10.143], [5.884, 7.66, 9.916], [0.199, 6.823, 6.231], [8.494, 9.266, 6.803], [4.538, 7.1, 5.752], [6.724, 8.22, 5.231], [2.589, 3.427, 11.251], [8.751, 0.46, 18.068], [7.877, 6.436, 6.865], [0.592, 8.653, 8.797], [4.086, 5.976, 10.789], [10.077, 9.801, 9.28], [9.014, 0.401, 9.785], [0.724, 7.736, 11.731], [0.903, 10.321, 13.233], [7.638, 0.006, 9.041], [7.395, 4.437, 11.797], [8.659, 4.886, 12.652], [3.407, 5.007, 6.732], [8.854, 4.558, 8.66], [2.031, 6.928, 12.27], [5.357, 8.448, 6.17], [5.831, 7.393, 15.846], [4.016, 9.436, 6.512], [7.674, 2.812, 17.185], [8.147, 7.855, 6.021], [7.968, 3.675, 6.401], [6.979, 1.038, 6.693], [7.304, 10.127, 7.514], [2.669, 1.954, 12.026], [5.501, 6.102, 9.992], [9.968, 7.112, 12.571], [4.506, 4.257, 7.648], [0.11, 7.644, 7.633], [5.345, 5.358, 8.561], [5.159, 2.848, 10.757], [3.329, 9.028, 7.96], [9.567, 7.525, 5.253], [6.842, 2.643, 7.029], [7.992, 3.242, 10.929], [0.676, 9.334, 11.984], [1.41, 1.288, 12.707], [7.169, 0.039, 12.156], [4.582, 6.609, 13.248], [6.116, 3.983, 12.783], [6.056, 10.018, 11.101], [3.621, 6.974, 12.011], [9.72, 5.675, 14.942], [7.368, 1.042, 15.375], [10.424, 3.57, 23.767], [1.113, 7.524, 19.567], [7.24, 3.989, 15.151], [10.422, 10.26, 22.242], [5.172, 9.142, 21.954], [6.839, 5.142, 20.155], [5.113, 6.411, 19.675], [5.172, 6.42, 21.755], [5.173, 3.89, 21.945], [6.92, 3.57, 23.764], [3.493, 10.422, 20.191], [8.672, 9.145, 21.949], [6.593, 3.755, 18.605], [6.922, 5.008, 22.235], [10.425, 6.376, 23.707], [10.42, 1.126, 23.718], [5.173, 2.261, 18.55], [1.671, 9.14, 21.95], [10.465, 5.429, 20.082], [1.672, 9.175, 18.796], [1.671, 7.668, 23.338], [2.606, 2.392, 19.003], [3.465, 6.117, 17.195], [8.673, 3.895, 21.953], [2.062, 9.593, 14.101], [7.569, 6.755, 13.918], [9.743, 2.496, 15.54], [5.176, 0.404, 19.244], [5.18, 1.169, 21.758], [8.672, 6.422, 21.752], [3.419, 8.816, 23.769], [6.567, 1.473, 12.658], [6.137, 9.806, 17.685], [5.215, 5.228, 18.012], [8.588, 6.191, 19.582], [1.672, 2.421, 23.343], [7.901, 9.187, 18.559], [5.172, 7.669, 23.341], [2.94, 7.804, 16.061], [4.806, 9.917, 15.063], [10.424, 5.006, 22.235], [3.423, 6.373, 23.711], [1.677, 6.417, 21.753], [10.42, 8.817, 23.766], [3.422, 10.254, 22.24], [9.196, 4.328, 16.348], [6.921, 6.376, 23.71], [6.922, 8.818, 23.767], [8.673, 1.175, 21.758], [1.642, 0.654, 19.508], [1.674, 3.888, 21.949], [6.982, 7.532, 19.329], [3.423, 3.567, 23.766], [3.423, 5.006, 22.236], [8.671, 7.672, 23.337], [5.174, 2.422, 23.34], [3.425, 1.125, 23.71], [9.077, 1.571, 19.739], [1.668, 1.168, 21.76], [6.993, 10.293, 20.062], [3.432, 5.214, 20.117], [6.922, 10.26, 22.242], [3.57, 2.33, 17.127], [9.628, 7.868, 19.08], [4.032, 7.529, 18.552], [8.673, 2.422, 23.344], [3.709, 0.261, 17.685], [0.694, 1.144, 17.727], [6.927, 1.128, 23.718], [7.454, 2.633, 19.905], [8.144, 5.214, 17.889], [1.453, 4.126, 19.004], [2.409, 1.142, 15.761], [10.084, 0.123, 14.098], [3.154, 1.242, 10.593], [6.59, 9.469, 15.493], [10.048, 0.686, 16.15], [0.159, 4.105, 17.533], [2.781, 4.171, 17.271], [3.992, 2.11, 13.013], [0.488, 9.516, 16.326], [0.183, 2.658, 19.843], [5.899, 5.789, 14.628], [10.338, 10.456, 20.214], [6.766, 5.523, 10.81], [8.224, 8.959, 16.388], [1.669, 6.264, 18.22], [2.724, 9.718, 16.066]]}, "structure_after_r2SCAN": {"cell_angstrom": [10.5, 10.5, 29.0], "elements": "O O O O O O Si Si O Si Si O Si Si O O O Si O O O O O Si O Si O O O O O O Si O O Si Si Si O Si O O O O Si O O O Si O O Si Si Si O Si O O O Si O Si O O O Si O O O Si O O O Hf O Hf O O Hf O O O O O Hf Hf O O O O O O Hf O Hf O O O O Hf O O O O O O Hf Hf Hf Hf O O Hf O O O Hf Hf O O O Hf O O O Hf Hf Hf O Hf O O O Hf Hf O O Hf O O O O O Hf O O O U U O O O O O U O O O O U", "tags": "0100101101011100000011111000011001011101100101010000111000100011111111112112211222121222121121121111222111121211222221222121222221211211121121111111111111111111", "positions_angstrom": [[6.141, 8.973, 7.527], [5.376, 2.98, 16.156], [9.391, 1.949, 9.286], [10.166, 5.298, 6.48], [0.852, 7.797, 10.173], [6.963, 2.756, 8.639], [8.348, 3.181, 9.374], [9.223, 6.265, 13.528], [1.742, 6.793, 5.708], [5.096, 8.937, 10.479], [8.683, 5.002, 7.087], [8.614, 0.294, 11.365], [5.529, 2.752, 12.348], [6.967, 2.984, 15.983], [5.403, 3.307, 6.681], [3.148, 7.397, 7.885], [1.824, 9.548, 8.21], [3.17, 6.574, 6.481], [3.683, 3.306, 8.659], [4.172, 9.455, 9.276], [4.058, 8.467, 11.628], [4.612, 5.749, 15.75], [7.348, 9.834, 13.605], [3.722, 2.88, 10.186], [5.887, 7.66, 9.866], [0.199, 6.823, 6.231], [8.494, 9.266, 6.803], [4.538, 7.1, 5.752], [6.724, 8.22, 5.231], [2.588, 3.488, 11.241], [9.102, 0.931, 18.344], [7.877, 6.436, 6.865], [0.592, 8.653, 8.797], [4.178, 5.941, 10.831], [10.077, 9.801, 9.28], [9.016, 0.402, 9.787], [0.86, 7.853, 11.807], [1.15, 10.457, 13.465], [7.638, 0.006, 9.041], [7.561, 4.546, 11.817], [8.877, 4.969, 12.619], [3.407, 5.007, 6.732], [8.854, 4.558, 8.66], [2.106, 6.924, 12.302], [5.357, 8.448, 6.17], [6.312, 7.858, 15.823], [4.016, 9.436, 6.512], [7.855, 3.301, 17.334], [8.147, 7.855, 6.021], [7.968, 3.675, 6.401], [6.979, 1.038, 6.693], [7.304, 10.127, 7.514], [2.822, 2.094, 12.111], [5.573, 6.089, 9.996], [10.065, 7.252, 12.581], [4.506, 4.257, 7.648], [0.11, 7.644, 7.633], [5.345, 5.358, 8.561], [5.21, 3.163, 10.794], [3.329, 9.028, 7.96], [9.567, 7.525, 5.253], [6.842, 2.643, 7.029], [8.063, 3.31, 10.94], [0.926, 9.407, 12.254], [1.614, 1.384, 12.816], [7.198, 0.111, 12.19], [4.622, 6.573, 13.29], [6.34, 4.104, 12.864], [6.129, 9.929, 11.181], [3.69, 6.949, 12.024], [9.786, 5.922, 14.989], [7.52, 1.529, 15.505], [10.75, 4.039, 24.074], [1.408, 8.006, 19.911], [7.382, 4.433, 15.274], [10.748, 10.729, 22.549], [5.498, 9.611, 22.262], [7.169, 5.598, 20.447], [5.445, 6.885, 20.006], [5.498, 6.889, 22.062], [5.499, 4.359, 22.252], [7.246, 4.04, 24.072], [3.826, 10.929, 20.48], [8.998, 9.614, 22.256], [6.886, 4.241, 18.863], [7.248, 5.478, 22.542], [10.751, 6.845, 24.014], [10.746, 1.596, 24.026], [5.429, 2.757, 18.777], [1.997, 9.609, 22.257], [10.774, 5.885, 20.37], [2.008, 9.61, 19.077], [1.997, 8.137, 23.646], [2.863, 2.871, 19.281], [3.764, 6.602, 17.58], [8.999, 4.364, 22.26], [2.343, 9.862, 14.395], [7.656, 6.864, 13.694], [10.006, 2.834, 15.856], [5.489, 0.917, 19.519], [5.506, 1.638, 22.065], [8.998, 6.892, 22.06], [3.745, 9.285, 24.076], [6.571, 1.567, 12.537], [6.451, 10.286, 17.932], [5.536, 5.728, 18.316], [8.906, 6.641, 19.873], [1.998, 2.89, 23.651], [8.189, 9.648, 18.843], [5.498, 8.138, 23.649], [3.311, 8.258, 16.391], [5.045, 10.362, 15.364], [10.75, 5.476, 22.543], [3.749, 6.843, 24.018], [2.003, 6.886, 22.06], [10.746, 9.287, 24.073], [3.748, 10.724, 22.548], [9.448, 4.693, 16.583], [7.248, 6.846, 24.017], [7.249, 9.288, 24.075], [8.999, 1.644, 22.065], [1.963, 1.095, 19.77], [2.0, 4.357, 22.256], [7.312, 7.992, 19.596], [3.75, 4.037, 24.073], [3.749, 5.475, 22.543], [8.997, 8.142, 23.644], [5.5, 2.892, 23.647], [3.751, 1.595, 24.017], [9.358, 2.013, 20.07], [1.994, 1.637, 22.068], [7.324, 10.762, 20.329], [3.774, 5.696, 20.411], [7.248, 10.73, 22.55], [3.796, 2.785, 17.41], [9.93, 8.333, 19.374], [4.359, 8.017, 18.894], [8.999, 2.891, 23.651], [3.99, 0.739, 17.973], [1.109, 1.504, 17.889], [7.253, 1.597, 24.025], [7.714, 3.052, 20.124], [8.482, 5.611, 18.182], [1.703, 4.603, 19.248], [2.729, 1.523, 15.938], [10.381, 0.374, 14.37], [3.412, 1.345, 10.734], [6.856, 9.961, 15.723], [10.289, 0.992, 16.433], [0.472, 4.627, 17.697], [3.091, 4.654, 17.566], [4.117, 2.413, 13.088], [0.761, 9.848, 16.6], [0.43, 3.125, 20.025], [6.084, 6.167, 14.702], [10.669, 10.916, 20.502], [6.888, 5.595, 10.804], [8.542, 9.513, 16.607], [1.972, 6.745, 18.564], [2.992, 10.15, 16.367]]}, "run_times": ["melt and quench of 2 cells with the learned potential PET-MAD, 64 runs (160 atoms): 1,976 to 4,891 s each on 4 vCPUs (AMD EPYC, Intel Xeon).", "r²SCAN relaxation, 128 runs (160 atoms): 357 to 4,882 s each on 16 vCPUs (AMD EPYC, Intel Xeon).", "HSE06 single point, 4 runs (160 atoms): 571 to 777 s each on 16 vCPUs (AMD EPYC)."]}